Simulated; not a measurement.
{"formula": "Se", "space_group": "P3_121", "property": "point defect", "of": {"defect": "interstitial H"}, "method": {"name": "HSE06 supercell at one k-point, with the atoms held where r²SCAN+rVV10 left them after a search in PBEsol, and corrected for its size", "program": "VASP 6.6.1, with our DFT code for the band gap and the permittivities, and pydefect 0.10.1 for the correction", "known_error": "This sort of defect wasn't checked systematically, but donors' levels deeper than 0.1 eV were 0.3 eV from measured ones on average, and anion vacancies' 0.5 eV."}, "notes": ["Charges from +1 to −1 were calculated, in a supercell of 54 atoms whose images lie 12.5 Å apart. There, at one mean-value k-point, away from Γ, VASP relaxed nine defect structures with PBEsol, and then, with r²SCAN+rVV10, the best at each charge that the defect held. A relaxation stops, often at its first step in the second functional, once it is predicted to gain under 4 meV more in the first or 8 meV in the second, and that gain is counted. One that runs out of steps may have up to 50 meV left. The size correction (after Kumagai and Oba) uses a static permittivity of 9.9 to 15.6 by axis.", "Only the nearest neighbours are listed, so longer bonds may be left out."], "caution": "Some of these results are doubtful; see the notes after them.", "structure": {"cell": {"a": 4.299, "c": 5.036}, "sites": [["Se", "3a", 0.2282, 0, "1/3"]], "relaxed_in": "r²SCAN+rVV10", "starting_structure": "a measured one from the Crystallography Open Database"}, "values": {"host_band_gap_eV": 1.57, "stable_charges": [1, 0, -1], "transition_levels": [{"charges": "+1/0", "above_valence_band_eV": 0.75, "below_conduction_band_eV": 0.82}, {"charges": "0/-1", "above_valence_band_eV": 0.9, "below_conduction_band_eV": 0.67}]}, "ground_state": {"method": "r²SCAN+rVV10", "program": "our DFT code", "energy_above_hull_meV_per_atom": 0, "magnetic_order": "none"}, "notes_on_the_results": {"notes": ["VASP then ran HSE06 on three of the defect's structures and on the perfect cell, with the atoms held. Those are the states that were stable in r²SCAN or might become so, and the hybrid hasn't tested any other charge. The valence-band top is the perfect cell's highest level, moved by r²SCAN's step from its k-point to the true top, and the gap of 1.6 eV is HSE06's by our DFT code.", "As the Fermi level rises through the gap, the defect's charge goes from +1 to 0, then −1. (+1/0) lies 0.75 eV above the valence-band top and 0.82 eV below the conduction-band bottom. (0/−1) lies 0.90 eV above the valence-band top and 0.67 eV below the conduction-band bottom.", "Counting from the valence-band top, the study from r²SCAN+rVV10's energies, in the same gap, has (+1/0) at 0.67 eV; (0/−1) at 0.77 eV.", "At a charge of +1, it has 1 Se at 1.50 Å. At a charge of 0, with one unpaired electron and 54% of the atoms' spin on one Se, it has 1 Se at 1.52 Å. At a charge of −1, it has 1 Se at 1.52 Å, and one Se atom has moved 1.4 Å away from it.", "The charge 0 is stable by only 0.08 eV, which is within this method's error, so it may not be stable at all.", "The remaining notes are on the crystal's structure and ground state.", "At its size, the gap in r²SCAN+rVV10 is typically 20 to 40% too narrow, by our tests, and can be under half the real one."]}, "run_times": {"this_property": ["Our DFT code, r²SCAN single point, 2 runs (3 atoms): 6 s (135 k-points) and 7 s (486 k-points) on 4 vCPUs (AMD EPYC).", "Our DFT code, r²SCAN single point with band energies, 6 runs (3 atoms): from 5 s (135 k-points, bands at 32 k-points) to 8 s (135 k-points, bands at 106 k-points) on 4 vCPUs (AMD EPYC), summing to 39 s.", "Our DFT code, HSE06 single point with band energies (3 atoms, 243 k-points, bands at 5 k-points): 43 s on 16 vCPUs (AMD EPYC).", "Our DFT code, r²SCAN DFPT Γ-point phonons, permittivity and Born charges with their ground state (3 atoms, 288 k-points, 12×12×12 k-mesh for the density and further k-points of its own for the field's response): 79 s on 4 vCPUs (AMD EPYC).", "pydefect, finite-size charge corrections, 11 runs: 2 to 5 s each on 4 vCPUs, summing to 35 s.", "Its runs, timed or not, include those on the perfect crystal, and the semilocal search for the defect's structures."]}}